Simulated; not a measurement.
{"formula": "RbTlO2", "space_group": "R-3m", "property": "refractive index and optical absorption", "method": {"name": "r²SCAN by independent particles, moved to HSE06's gap, without excitons, local fields, phonons or spin–orbit coupling", "program": "dft", "known_error": "In our tests on 54 crystals with direct gaps over 1.2 eV, it missed the refractive index measured below the gap by 3% on average, while Abbe numbers were about a quarter too high, and absorption near the edge was often only half the measured."}, "notes": ["If p, d or f levels of Tl form a band edge, spin–orbit coupling mixes them, which can brighten a weak or forbidden transition, though not one that parity forbids.", "The onsets share the error of HSE06's gap. In our tests on 150 semiconductors to which it gave 1 to 4 eV, HSE06 missed the measured gap by 0.3 eV on average, and was up to about 1 eV too narrow in ionic ones.", "The remaining notes are on the crystal's structure and ground state.", "The gap in r²SCAN is typically 20 to 30% too narrow, by our tests."], "structure": {"cell": {"a": 3.484, "c": 19.192}, "sites": [["Rb", "3a", 0, 0, 0], ["Tl", "3b", 0, 0, 0.5], ["O", "6c", 0, 0, 0.2281]], "relaxed_in": "r²SCAN", "starting_structure": "a calculated one from the Materials Project"}, "values": {"refractive_index_at_long_wavelengths": 2.13, "electronic_permittivity": 4.54, "refractive_index_at_589_nm": 2.27, "refractive_index_at_589_nm_by_polarisation": {"across c": 2.31, "along c": 2.17}, "birefringence_at_long_wavelengths": 0.134, "birefringence_at_589_nm": 0.147, "abbe_number": null, "onset_of_direct_absorption_at_1_per_μm_eV": 2.57, "onset_above_band_gap_eV": 0.53, "onset_of_direct_absorption_at_10_per_μm_eV": 3.25, "direct_absorption_at_589_nm_per_μm": 0, "efficiency_of_an_ideal_solar_cell_0.5_μm_thick_by_direct_absorption_percent": 10.8}, "ground_state": {"method": "r²SCAN", "program": "dft", "energy_above_hull_meV_per_atom": 0, "magnetic_order": "none"}, "notes_on_the_results": {"notes": ["Every transition is moved up by 0.75 eV, which makes the least direct gap 2.16 eV, as in HSE06. The band gap in HSE06 is 2.04 eV, and without phonons nothing is absorbed between the two.", "The transition across r²SCAN's least direct gap, at Γ, is forbidden or nearly so: its Kane energy 2|p|²/m is under 0.01 eV. The first transition at that point whose mean Kane energy is 1 eV or more lies 0.43 eV higher.", "Direct absorption that is under 1 per μm, but can still matter in a thick piece, begins at the least direct gap of 2.16 eV.", "The polarisations' onsets lie close together: their spread, from where one reaches 1 per μm to where all do, is 0.05 eV.", "Up to 9 eV, the mean ε₂, smoothed, has peaks of 3.6 at 4.2 eV, 5.0 at 6.8 eV and 4.3 at 7.6 eV.", "The mean index rises by 0.1534 from 656 to 486 nm, for an Abbe number of 8.3, which doesn't count, since the crystal absorbs at or near those wavelengths.", "Sunlight (AM1.5G) offers 13.8 mA/cm² above the band gap of 2.04 eV, of which a film 500 nm thick on a mirror, with no reflection at its front, absorbs 6.8 by direct transitions. With only the radiative loss of a perfect absorber with that gap, a film's efficiency would be 10.8%."]}, "run_times": {"this_property": ["HSE06 single point with band energies (4 atoms, 256 k-points, bands at 1 k-point): 10 s on 16 vCPUs (AMD EPYC).", "r²SCAN single point with independent-particle optics, 2 runs (4 atoms, 256 k-points): 3 s (1 k-point for the optics, 7 empty bands) and 35 s (15 empty bands) on 4 vCPUs.", "Together these used 5.2 vCPU-minutes."]}}